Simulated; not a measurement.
{"formula": "Ba2RhO3F", "space_group": "P4/nmm", "property": "band gap under pressure", "method": {"name": "r²SCAN, from cells of slightly less and more volume with the shape and atoms relaxed, at 0 K", "program": "dft", "known_error": "In our tests of r²SCAN on nine mostly stiff crystals without moments, the gap's dE/d ln V was on average 1.0 eV from the measured one and its dE/dP 7 meV per GPa, though a soft crystal's error per GPa can be many times that."}, "caution": "The crystal's structure or ground state is in some doubt; see the notes after the results.", "structure": {"origin_choice": 2, "cell": {"a": 4.052, "c": 13.689}, "sites": [["Ba", "2c", 0.25, 0.25, 0.1063], ["Ba", "2c", 0.25, 0.25, 0.3777], ["Rh", "2c", 0.25, 0.25, 0.7696], ["O", "2c", 0.25, 0.25, 0.9141], ["O", "4f", 0.75, 0.25, 0.2531], ["F", "2c", 0.25, 0.25, 0.58]], "relaxed_in": "r²SCAN", "starting_structure": "a calculated one from the Open Quantum Materials Database"}, "values": {"gap_slope_with_pressure_meV_per_GPa": null, "gap_slope_with_log_volume_eV": null, "least_direct_gap_slope_with_log_volume_eV": null, "hydrostatic_bulk_modulus_GPa": 93.5}, "ground_state": {"method": "r²SCAN", "program": "dft", "energy_above_hull_meV_per_atom": 58, "band_gap_eV": 0.05, "magnetic_order": "none"}, "notes_on_the_results": {"notes": ["With 1% less and more volume (steps of 0.01 in ln V), and the shape and atoms relaxed, the pressure changes by +0.96 and −0.91 GPa, which is a bulk modulus of 93.5 GPa. Each 1% of volume changes a by 0.22% and c by 0.56%.", "The r²SCAN gap falls under 0.05 eV, which counts as none, when squeezed, so no slope is given. From the squeezed cell to the stretched one, the conduction bands begin 0.049, 0.053 and 0.056 eV above the top of the valence bands.", "The remaining notes are on the crystal's structure and ground state.", "In r²SCAN, a gap as narrow as this crystal's is often half the real one, or less."]}, "run_times": {"this_property": ["r²SCAN relaxation in a fixed cell, 5 runs (14 atoms, 392 k-points): from 11 s (2 steps) to 23 s (6 steps) on 16 vCPUs (AMD EPYC), summing to 80 s.", "r²SCAN single point with band energies, 3 runs (14 atoms, 196 k-points, bands at 123 k-points): 9 to 10 s each on 16 vCPUs (AMD EPYC), summing to 29 s.", "Together these used 29 vCPU-minutes."]}}